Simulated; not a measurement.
{"formula": "Ca3Al3NbSi2O14", "space_group": "P321", "property": "point defect", "of": {"defect": "Mn on Nb's site"}, "method": {"name": "r²SCAN supercell at one k-point, searched from several starting structures in PBEsol, corrected for its size, and set against HSE06's band edges", "program": "VASP 6.6.1, with our DFT code for the band edges and the permittivity, and pydefect 0.10.1 for the correction", "known_error": "Twenty-nine levels of Ti to Cu, nearly all in tetrahedral semiconductors, were 0.2 eV from measured ones on average, but both in gaps of over 3.5 eV were 0.8 too high; formation energies were 0.5 eV off for Schottky and Frenkel pairs, nearly all in halides, and a like calculation of neutral oxygen vacancies was 0.8 eV off."}, "notes": ["Charges from +2 to −4 were calculated, in a supercell of 69 atoms whose images lie 9.4 Å apart. There, at one mean-value k-point, away from Γ, VASP relaxed 38 defect structures with PBEsol, and then, with r²SCAN, the best at each charge that the defect held. A relaxation stops, often at its first step in the second functional, once it is predicted to gain under 4 meV more in the first or 8 meV in the second, and that gain is counted. One that runs out of steps may have up to 50 meV left. The size correction (after Kumagai and Oba) uses a static permittivity of 14.0 to 17.0 by axis.", "Only the nearest neighbours are listed, so longer bonds may be left out.", "The remaining notes are on the crystal's structure and ground state.", "In a wide-gap oxide of Ti, V, Nb, Ta, Mo or W, the gap in r²SCAN is typically 0 to 15% below the measured edge of absorption, by our tests."], "caution": "Some of these results are doubtful; see the notes after them.", "values": {"stable_charges": null, "transition_levels": null}, "structure": {"cell": {"a": 8.011, "c": 4.911}, "sites": [["Ca", "3e", 0.4232, 0, 0], ["Al", "3f", 0.7435, 0, 0.5], ["Nb", "1a", 0, 0, 0], ["Si", "2d", "1/3", "2/3", 0.4558], ["O", "2d", "1/3", "2/3", 0.7812], ["O", "6g", 0.0905, 0.2269, 0.7579], ["O", "6g", 0.155, 0.6835, 0.3197]], "relaxed_in": "r²SCAN", "starting_structure": "a calculated one from the Materials Cloud three-dimensional crystals database, as copied in the data set Massive Atomic Diversity"}, "ground_state": {"method": "r²SCAN", "program": "our DFT code", "energy_above_hull_meV_per_atom": 17, "magnetic_order": "none"}, "notes_on_the_results": {"notes": ["The band edges are HSE06's, by our DFT code, 5.6 eV apart. Aligned by the mean electrostatic potential, HSE06's valence-band top lies 0.77 eV below r²SCAN's, and its conduction-band bottom 0.39 eV above r²SCAN's, whose gap is 4.43 eV with the supercell's settings. Unless it is said below, a deep level stays put while those edges move, so its depth changes by that edge's shift.", "The defect's levels aren't settled, since at a charge of −1 a run didn't finish or didn't settle.", "The study goes on without counting those runs of the defect, so none of the numbers below is settled. As the Fermi level rises through the gap, the defect's charge goes from +2 to +1, then 0, then −1, then −2, then −3. (+2/+1) lies 0.70 eV above the valence-band top and 4.89 eV below the conduction-band bottom. (+1/0) lies 0.94 eV above the valence-band top and 4.65 eV below the conduction-band bottom. (0/−1) lies 1.41 eV above the valence-band top and 4.18 eV below the conduction-band bottom. (−1/−2) lies 4.39 eV above the valence-band top and 1.20 eV below the conduction-band bottom. (−2/−3) lies 4.78 eV above the valence-band top and 0.81 eV below the conduction-band bottom.", "At a charge of +2, with four unpaired electrons and 49% of the atoms' spin on one Mn, it has 6 O at 1.77 to 1.96 Å, where Nb had 6 O at 1.98 Å. At a charge of +1, with one unpaired electron and 64% of the atoms' spin on one Mn, it has 6 O at 1.84 to 1.91 Å, where Nb had 6 O at 1.98 Å. At a charge of 0, with two unpaired electrons and 82% of the atoms' spin on one Mn, it has 6 O at 1.86 to 1.91 Å, where Nb had 6 O at 1.98 Å. At a charge of −1, with three unpaired electrons and 98% of the atoms' spin on one Mn, it has 6 O at 1.91 Å, where Nb had 6 O at 1.98 Å. At a charge of −2, with four unpaired electrons and 95% of the atoms' spin on one Mn, it has 6 O at 1.91 to 2.22 Å, where Nb had 6 O at 1.98 Å.", "Formation energy, not settled: −0.54 eV with the Fermi level in mid-gap (−0.80 eV at the valence-band top and −5.34 eV at the conduction-band bottom), under the conditions of growth that favour the defect most, with chemical potentials, counted from the elements at 0 K, of −4.07 eV for Mn and −7.86 eV for Nb, in equilibrium with O₂ gas at 1000 K and 1 bar, solid Al₂O₃ from the Materials Project, solid Ca₂Nb₂O₇ from the Materials Project, solid Ca₂Mn₃O₈ from the Materials Project and solid Ca₂AlNbO₆ from Alexandria. Where the energy is below zero, the defect would form until it had moved the Fermi level. These energies put the crystal 17 meV per atom above its competing phases of other formulas, which is within the functional's error, so it is taken as level with them, which narrows the chemical potentials' range or fixes them.", "At a charge of 0 the defect can capture an electron from the conduction-band bottom, which frees 4.18 eV. Its luminescence isn't settled, since its levels aren't, so these numbers are only for information. The atoms then move, by 1.1 amu^½ Å in mass-weighted distance, and give 0.75 eV to phonons, so the emission peaks at 3.43 eV. Of that relaxation, 0.47 eV is the correction for the cell's size, mostly for the ions' polarisation beyond it. The motion and its forces are only those within the cell. By the forces that set off that motion, the phonons' mean energy is 84 meV, and so the Huang–Rhys factor is 8.9. That makes the band 0.59 eV wide at half its height in the cold, and 0.62 eV at 300 K. The two states' parabolas cross 3.9 eV up, which is the classical barrier to capture without light. Any error in HSE06's gap passes into these energies.", "At a charge of −1 and −4 at least one starting structure didn't settle, or rearranged the whole cell, and is left out. Where Mn has a partly filled d or f shell, its levels are less sure, since r²SCAN misplaces such a shell. The spin isn't settled, since with two unpaired electrons the charge of +2 lies only about 0.03 eV higher than with four; and with three unpaired electrons the charge of +1 lies only about 0.02 eV higher than with one."]}, "run_times": {"this_property": ["Our DFT code, r²SCAN single point (23 atoms, 36 k-points): 12 s on 4 vCPUs (AMD EPYC).", "Our DFT code, HSE06 single point with band energies (23 atoms, 36 k-points, bands at 5 k-points): 79 s on 16 vCPUs (AMD EPYC).", "Our DFT code, r²SCAN single point with band energies (23 atoms, 72 k-points, bands at 4 k-points): 16 s on 4 vCPUs (AMD EPYC).", "Our DFT code, r²SCAN DFPT Γ-point phonons, permittivity and Born charges with their ground state (23 atoms, 36 k-points, further k-points of its own for the field's response): 42 s on 16 vCPUs (AMD EPYC).", "pydefect, finite-size charge corrections, 42 runs: 2 to 4 s each on 4 vCPUs, summing to 97 s.", "Its runs, timed or not, include those on the perfect crystal, and any on an element, but not those behind its hull of competing phases."]}}